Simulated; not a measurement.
{"formula": "YSb5O12", "space_group": "R-3m", "property": "lattice thermal conductivity", "of": {"temperature_K": 300}, "method": {"name": "the phonons' Boltzmann equation with three-phonon, four-phonon and isotope scattering, and wave-like tunnelling between branches, on forces from r²SCAN", "program": "The DFT code, phono3py 4.13 and FourPhonon 1.3, with our own scripts for the force constants", "known_error": "In our test of r²SCAN near 300 K on 7 crystals with such strongly damped phonons, it was typically a factor of 1.4 from the measured value, and mostly too low."}, "notes": ["The crystal is taken as perfectly ordered, and any mixing of its elements on one kind of site, as in a solid solution, would usually lower the conductivity, and greatly if their masses differ widely.", "The conductivity is a mean over directions, for the perfect lattice as it is at 0 K, whether or not that survives to this temperature.", "The force constants were fitted to the forces in 78 randomly displaced supercells, with Born charges found by perturbation theory with r²SCAN.", "The strongest bonds set the cubic forces' share, which says little of a loosely held atom.", "The carriers' medians are weighted by the heat that each mode carries, and that of the free path needn't be the product of the other two. These medians follow whichever modes still carry the heat, so more scattering can raise them.", "Branches are counted from the lowest at each wavevector.", "The phonons' mesh has 441 wavevectors, and a listed mode's share of the heat is that of all its equivalent wavevectors together. The modes nearest Γ also stand for the longer waves that the mesh misses, so their shares, and those of the lowest frequencies, depend on the mesh. The four-phonon rates are sampled at random, so the lifetime and share of a mode that is scattered mostly that way can be far off.", "Tunnelling between branches is in the conductivity, and is left out of the shares of the heat and of the medians.", "Wavevectors q are in the reciprocal axes of the conventional cell.", "The values leave out spin–orbit coupling.", "The remaining notes are on the crystal's structure and ground state.", "The gap in r²SCAN is typically 20 to 30% too narrow, by our tests."], "caution": "Some of these results are doubtful; see the notes after them.", "values": {"conductivity_W_per_m_K": 1.3, "conductivity_by_axis_W_per_m_K": {"a": 1.4, "b": 1.4, "c": 0.99}, "isotopically_pure_conductivity_W_per_m_K": 1.3, "conductivity_in_100_nm_grains_W_per_m_K": 1.2, "conductivity_by_axis_within_one_100_nm_grain_W_per_m_K": {"a": 1.3, "b": 1.3, "c": 0.93}, "frequency_below_which_heat_is_carried_in_100_nm_grains_cm-1": {"50%": 106, "90%": 644}, "percent_of_heat_by_the_lowest_three_branches_in_100_nm_grains": 26, "lattice_thermal_diffusivity_mm2_per_s": 0.55, "isochoric_heat_capacity_MJ_per_m3_K": 2.31, "heat_carriers": {"median_free_path_nm": 1.6, "median_speed_km_per_s": 2.3, "median_lifetime_ps": 0.88, "percent_of_heat_capacity_that_carries_half_the_heat": 2.7}, "frequency_below_which_heat_is_carried_cm-1": {"50%": 76, "90%": 620}, "percent_of_heat_by_frequency_cm-1": {"0 to 100": 55, "100 to 200": 11, "200 to 300": 9, "300 to 400": 6, "400 to 500": 7, "500 to 600": 1, "600 to 700": 6, "over 700": 4}, "percent_of_heat_by_branch": {"1": 8, "2": 9, "3": 9, "4": 22, "5": 4, "6": 4, "7 to 54": 44}, "modes_that_carry_the_most_heat": [{"branch": 4, "at": "q = (1/7, 0, 0)", "equivalent_wavevectors": 6, "frequency_cm-1": 45, "speed_km_per_s": 5.5, "lifetime_ps": 12, "percent_of_heat": 18.9}, {"branch": 3, "at": "q = (0, 0, 1/3)", "equivalent_wavevectors": 2, "frequency_cm-1": 34, "speed_km_per_s": 4.6, "lifetime_ps": 9.9, "percent_of_heat": 3.9}, {"branch": 1, "at": "q = (1/7, 0, 0)", "equivalent_wavevectors": 6, "frequency_cm-1": 21, "speed_km_per_s": 2.8, "lifetime_ps": 5.2, "percent_of_heat": 2.1}, {"branch": 2, "at": "q = (1/7, 0, 2/3)", "equivalent_wavevectors": 6, "frequency_cm-1": 46, "speed_km_per_s": 2.7, "lifetime_ps": 5.5, "percent_of_heat": 1.6}, {"branch": 2, "at": "q = (0, 1/7, 1/3)", "equivalent_wavevectors": 6, "frequency_cm-1": 30, "speed_km_per_s": 2.7, "lifetime_ps": 3.8, "percent_of_heat": 1.3}, {"branch": 1, "at": "q = (1/7, 0, 1/3)", "equivalent_wavevectors": 6, "frequency_cm-1": 32, "speed_km_per_s": 2.9, "lifetime_ps": 3.0, "percent_of_heat": 1.2}, {"branch": 1, "at": "q = (0, 1/7, 1/3)", "equivalent_wavevectors": 6, "frequency_cm-1": 30, "speed_km_per_s": 2.6, "lifetime_ps": 3.3, "percent_of_heat": 1.1}, {"branch": 4, "at": "q = (0, 1/7, 1/3)", "equivalent_wavevectors": 6, "frequency_cm-1": 52, "speed_km_per_s": 3.9, "lifetime_ps": 1.2, "percent_of_heat": 0.9}], "heat_capacity_weighted_anharmonic_linewidth_percent_of_frequency": 7.5, "cubic_forces_at_classical_thermal_displacements_percent_of_harmonic": 14, "four_phonon_percent_of_heat_carrying_phonons_scattering": 19, "tunnelling_percent_of_conductivity": 40}, "structure": {"cell": {"a": 7.274, "c": 15.963}, "sites": [["Y", "3a", 0, 0, 0], ["Sb", "6c", 0, 0, 0.3539], ["Sb", "9d", 0.5, 0, 0.5], ["O", "18h", 0.1236, 0.8764, 0.1305], ["O", "18h", 0.1323, 0.8677, 0.7131]], "relaxed_in": "r²SCAN", "starting_structure": "a guess, made by putting other elements into another crystal's structure, and relaxing or resizing it with learned potentials"}, "ground_state": {"method": "r²SCAN", "program": "dft", "energy_above_hull_meV_per_atom": 39, "magnetic_order": "none"}, "notes_on_the_results": {"notes": ["The conductivity would be 25% higher without four-phonon scattering, and unchanged in the relaxation-time approximation.", "Our own correction for the longest sound waves, which phono3py's mesh samples poorly, gives 8% of the conductivity.", "The grains' walls are taken to scatter every phonon. The conductivity in grains includes 0.50 W/(m K) of tunnelling, which was calculated again with the walls' scattering added to the modes' widths. The values by axis within one grain include tunnelling.", "Tunnelling isn't calculated again for the mean values without four-phonon scattering and with one isotope of each element, but is held at 0.50 W/(m K).", "By the fitted force constants, the lowest optical mode at Γ is 40 cm⁻¹, moving the atoms mostly perpendicular to c, with 84% of its kinetic energy on Y and 13% on Sb; and the lowest mode of the waves that double the cell, at q = (1/2, 0, 1/2), is 26 cm⁻¹, moving the atoms mostly perpendicular to c, with 84% of its kinetic energy on Y. Under 40 cm⁻¹ the fit can be off by tens of cm⁻¹, and can hide a weak instability. A mode can be low because its atoms are heavy, so these shares needn't show which atom is held most loosely.", "At 300 K its phonons are strongly damped. Heat then also shifts their frequencies, which is left out, and can change the value by a third or more.", "A separate calculation of its harmonic spectrum, by frozen waves, found no imaginary mode at its own wavevectors."]}, "run_times": {"this_property": ["Drawing of randomly displaced supercells: 3 s on 4 vCPUs (Intel Xeon).", "r²SCAN single point, 68 runs: from 8 s (72 atoms, 4 k-points) to 29 s (72 atoms, 2×2×2 k-mesh) on 16 vCPUs, summing to 13 min.", "r²SCAN single point, 14 runs: from 13 s (72 atoms, 2 k-points) to 25 s (90 atoms, 2 k-points) on 4 vCPUs (AMD EPYC), summing to 4.0 min.", "r²SCAN DFPT permittivity and Born charges with their ground state (18 atoms, 50 k-points, further k-points of its own for the field's response): 12 s on 16 vCPUs (AMD EPYC).", "phono3py and FourPhonon, phonon Boltzmann transport with three-phonon scattering and randomly sampled four-phonon processes, after a fit of force constants to given forces (18 atoms, 441 three-phonon q-points): 3.3 min on 16 vCPUs (AMD EPYC).", "Together these used 4.8 vCPU-hours."]}}